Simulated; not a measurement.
{"material": "amorphous Zr₀.₉Al₀.₁O₁.₉₅ on 4H-SiC", "family": "amorphous insulators on GaN and silicon carbide", "design": {"channel": "4H-SiC", "host": "Zr", "guest": "Al", "share": 0.1, "nitrogen": 0}, "what": "one periodic stack of amorphous Zr₀.₉Al₀.₁O₁.₉₅ and 4H-SiC(0001), with two interfaces", "formula": "Al4Zr31C120H24O80Si120", "method": "Quenched from the melt with the learned potential PET-MAD, and partly relaxed in r²SCAN with the channel's inner planes held. The barriers use this stack's line-up, HSE06 edges for the channel, and dielectric-dependent PBE0 edges for the vibrating glass. The channel is two mirrored halves, whose backs are capped with hydrogen and face each other across a gap.", "check_against_measurements": {"summary": "Barriers for holes were compared with 18 photoemission values from three groups, mostly of simple oxides on GaN. A change of insulator within one group's values was 0.63 eV off, against 1.03 eV for predicting no change, but among the metal oxides alone it was hardly better than predicting no change. Barriers for electrons failed the same check (1.6 eV off, no better than no change), and oxynitrides, the interface's own dipole and the other properties are unchecked.", "properties": {"barrier for holes": {"bar": "missed, with an error in a change of 0.63 eV, where 0.5 was allowed and predicting no change gives 1.03", "least_change_taken_as_resolved": "0.65 eV"}}, "failed": {"barrier for electrons": "an error in a change of 1.63 eV, against a bar of 0.50 and 1.60 for predicting no change"}}, "known_limit": "Against 12 measured cases on GaN and SiC, ten of this method's conduction edges were within about 0.8 eV, as often high as low. MgO's was about 3 eV too low, and that of an oxide of Al and Ti 1.5 eV too high. So a change in the barrier for electrons between insulators was no better than predicting none.", "caveats": ["By our own rule, a cell is partly crystallised if its cations' strongest Bragg peak is over half a perfect crystal's. Glassy ones have 0.15 to 0.4 of it, and some lie between.", "The hybrid's gaps of these glasses can miss those of real films by about 2 eV either way. Silica's is 9.9 eV against a measured 8.9 (Afanas'ev and Stesmans, 2000), and MgO's barriers on GaN are 2.3 eV for holes and 0.1 for electrons, against a measured 1.2 and 2.8 (Supardan and colleagues, 2019)."], "quench_ps": 14.1, "partly_crystallised": false, "strongest_bragg_peak_of_the_cations": 0.391, "barriers_ev": {"electrons": 0.199, "holes": 2.31}, "r2scan_gap_at_one_k_point_ev": 2.508, "largest_force_left_ev_angstrom": 0.118, "structure_from_learned_potential": {"lattice_angstrom": [[9.228, 5.328, 0.0], [-9.228, 5.328, 0.0], [0.0, 0.0, 46.025]], "sites_fractional": [["Si", 0.0066, 0.5115, 0.5958], ["Si", 0.1702, 0.843, 0.5934], ["Si", 0.0051, 0.0079, 0.596], ["Si", 0.1693, 0.3387, 0.5963], ["Si", 0.3357, 0.6772, 0.5968], ["Si", 0.3354, 0.1738, 0.5961], ["Si", 0.5066, 0.5084, 0.596], ["Si", 0.6704, 0.838, 0.5957], ["Si", 0.5075, 0.0063, 0.5959], ["Si", 0.6661, 0.3372, 0.5956], ["Si", 0.838, 0.6741, 0.5951], ["Si", 0.8399, 0.1793, 0.5954], ["C", 0.1707, 0.6746, 0.5813], ["C", 0.3406, 0.0087, 0.5823], ["C", 0.1701, 0.1734, 0.5817], ["C", 0.337, 0.5079, 0.5837], ["C", 0.5038, 0.8385, 0.5821], ["C", 0.5018, 0.3395, 0.5819], ["C", 0.6706, 0.6728, 0.5815], ["C", 0.8364, 0.0076, 0.583], ["C", 0.6704, 0.1729, 0.5817], ["C", 0.8357, 0.5042, 0.5827], ["C", 0.0024, 0.8405, 0.5811], ["C", 0.0057, 0.3432, 0.5818], ["Si", 0.1673, 0.6675, 0.5406], ["Si", 0.335, 0.0019, 0.541], ["Si", 0.1673, 0.1678, 0.5409], ["Si", 0.3339, 0.5014, 0.5416], ["Si", 0.5004, 0.8339, 0.541], ["Si", 0.5, 0.3343, 0.5409], ["Si", 0.6671, 0.6675, 0.5407], ["Si", 0.8337, 0.0012, 0.5413], ["Si", 0.6671, 0.1675, 0.5408], ["Si", 0.8336, 0.5004, 0.5411], ["Si", 0.0, 0.8346, 0.5405], ["Si", 0.001, 0.335, 0.5409], ["C", 0.1667, 0.5, 0.5272], ["C", 0.3333, 0.8333, 0.5272], ["C", 0.1667, 1.0, 0.5272], ["C", 0.3333, 0.3333, 0.5272], ["C", 0.5, 0.6667, 0.5272], ["C", 0.5, 0.1667, 0.5272], ["C", 0.6667, 0.5, 0.5272], ["C", 0.8333, 0.8333, 0.5272], ["C", 0.6667, 1.0, 0.5272], ["C", 0.8333, 0.3333, 0.5272], ["C", 0.0, 0.6667, 0.5272], ["C", 0.0, 0.1667, 0.5272], ["Si", 0.1667, 0.5, 0.486], ["Si", 0.3333, 0.8333, 0.486], ["Si", 0.1667, 1.0, 0.486], ["Si", 0.3333, 0.3333, 0.486], ["Si", 0.5, 0.6667, 0.486], ["Si", 0.5, 0.1667, 0.486], ["Si", 0.6667, 0.5, 0.486], ["Si", 0.8333, 0.8333, 0.486], ["Si", 0.6667, 1.0, 0.486], ["Si", 0.8333, 0.3333, 0.486], ["Si", 0.0, 0.6667, 0.486], ["Si", 0.0, 0.1667, 0.486], ["C", 0.1667, 0.6667, 0.4723], ["C", 0.3333, 0.0, 0.4723], ["C", 0.1667, 0.1667, 0.4723], ["C", 0.3333, 0.5, 0.4723], ["C", 0.5, 0.8333, 0.4723], ["C", 0.5, 0.3333, 0.4723], ["C", 0.6667, 0.6667, 0.4723], ["C", 0.8333, 0.0, 0.4723], ["C", 0.6667, 0.1667, 0.4723], ["C", 0.8333, 0.5, 0.4723], ["C", 0.0, 0.8333, 0.4723], ["C", 0.0, 0.3333, 0.4723], ["Si", 0.1667, 0.6667, 0.4313], ["Si", 0.3333, 0.0, 0.4313], ["Si", 0.1667, 0.1667, 0.4313], ["Si", 0.3333, 0.5, 0.4313], ["Si", 0.5, 0.8333, 0.4313], ["Si", 0.5, 0.3333, 0.4313], ["Si", 0.6667, 0.6667, 0.4313], ["Si", 0.8333, 0.0, 0.4313], ["Si", 0.6667, 0.1667, 0.4313], ["Si", 0.8333, 0.5, 0.4313], ["Si", 0.0, 0.8333, 0.4313], ["Si", 0.0, 0.3333, 0.4313], ["C", 1.0, 0.5, 0.4177], ["C", 0.1667, 0.8333, 0.4177], ["C", 0.0, 0.0, 0.4177], ["C", 0.1667, 0.3333, 0.4177], ["C", 0.3333, 0.6667, 0.4177], ["C", 0.3333, 0.1667, 0.4177], ["C", 0.5, 0.5, 0.4177], ["C", 0.6667, 0.8333, 0.4177], ["C", 0.5, 1.0, 0.4177], ["C", 0.6667, 0.3333, 0.4177], ["C", 0.8333, 0.6667, 0.4177], ["C", 0.8333, 0.1667, 0.4177], ["Si", 1.0, 0.5, 0.3766], ["Si", 0.1667, 0.8333, 0.3766], ["Si", 0.0, 0.0, 0.3766], ["Si", 0.1667, 0.3333, 0.3766], ["Si", 0.3333, 0.6667, 0.3766], ["Si", 0.3333, 0.1667, 0.3766], ["Si", 0.5, 0.5, 0.3766], ["Si", 0.6667, 0.8333, 0.3766], ["Si", 0.5, 1.0, 0.3766], ["Si", 0.6667, 0.3333, 0.3766], ["Si", 0.8333, 0.6667, 0.3766], ["Si", 0.8333, 0.1667, 0.3766], ["C", 0.1667, 0.6667, 0.3629], ["C", 0.3333, 0.0, 0.3629], ["C", 0.1667, 0.1667, 0.3629], ["C", 0.3333, 0.5, 0.3629], ["C", 0.5, 0.8333, 0.3629], ["C", 0.5, 0.3333, 0.3629], ["C", 0.6667, 0.6667, 0.3629], ["C", 0.8333, 0.0, 0.3629], ["C", 0.6667, 0.1667, 0.3629], ["C", 0.8333, 0.5, 0.3629], ["C", 0.0, 0.8333, 0.3629], ["C", 0.0, 0.3333, 0.3629], ["H", 0.1667, 0.6667, 0.3396], ["H", 0.3333, 0.0, 0.3396], ["H", 0.1667, 0.1667, 0.3396], ["H", 0.3333, 0.5, 0.3396], ["H", 0.5, 0.8333, 0.3396], ["H", 0.5, 0.3333, 0.3396], ["H", 0.6667, 0.6667, 0.3396], ["H", 0.8333, 0.0, 0.3396], ["H", 0.6667, 0.1667, 0.3396], ["H", 0.8333, 0.5, 0.3396], ["H", 0.0, 0.8333, 0.3396], ["H", 0.0, 0.3333, 0.3396], ["Si", 0.9993, 0.498, 0.9997], ["Si", 0.1616, 0.8303, 0.0005], ["Si", 0.9954, 0.9957, 0.9989], ["Si", 0.1646, 0.3311, 0.0004], ["Si", 0.3325, 0.6643, 0.0002], ["Si", 0.3304, 0.1622, 0.0005], ["Si", 0.4991, 0.4966, 0.9984], ["Si", 0.6617, 0.8319, 0.0005], ["Si", 0.494, 0.9949, 0.9982], ["Si", 0.6679, 0.3345, 0.9983], ["Si", 0.8308, 0.6658, 0.9991], ["Si", 0.8318, 0.1625, 0.9997], ["C", 0.1652, 0.6647, 0.0137], ["C", 0.3301, 0.9973, 0.0136], ["C", 0.1632, 0.1636, 0.013], ["C", 0.3331, 0.4968, 0.0128], ["C", 0.4972, 0.832, 0.0139], ["C", 0.4991, 0.3311, 0.0128], ["C", 0.6631, 0.6636, 0.0128], ["C", 0.8307, 0.9968, 0.0138], ["C", 0.6636, 0.1643, 0.0117], ["C", 0.8331, 0.5004, 0.0129], ["C", 0.996, 0.831, 0.0134], ["C", 0.999, 0.3311, 0.014], ["Si", 0.1663, 0.6663, 0.0546], ["Si", 0.3331, 0.9996, 0.0545], ["Si", 0.1656, 0.1659, 0.0545], ["Si", 0.3336, 0.4995, 0.0544], ["Si", 0.4996, 0.8335, 0.0546], ["Si", 0.5002, 0.3332, 0.0542], ["Si", 0.6658, 0.6658, 0.0543], ["Si", 0.833, 0.9996, 0.0546], ["Si", 0.6659, 0.1662, 0.0537], ["Si", 0.8334, 0.5002, 0.0542], ["Si", 0.999, 0.8328, 0.0545], ["Si", 0.9999, 0.333, 0.0547], ["C", 0.1667, 0.5, 0.0683], ["C", 0.3333, 0.8333, 0.0683], ["C", 0.1667, 1.0, 0.0683], ["C", 0.3333, 0.3333, 0.0683], ["C", 0.5, 0.6667, 0.0683], ["C", 0.5, 0.1667, 0.0683], ["C", 0.6667, 0.5, 0.0683], ["C", 0.8333, 0.8333, 0.0683], ["C", 0.6667, 1.0, 0.0683], ["C", 0.8333, 0.3333, 0.0683], ["C", 0.0, 0.6667, 0.0683], ["C", 0.0, 0.1667, 0.0683], ["Si", 0.1667, 0.5, 0.1094], ["Si", 0.3333, 0.8333, 0.1094], ["Si", 0.1667, 1.0, 0.1094], ["Si", 0.3333, 0.3333, 0.1094], ["Si", 0.5, 0.6667, 0.1094], ["Si", 0.5, 0.1667, 0.1094], ["Si", 0.6667, 0.5, 0.1094], ["Si", 0.8333, 0.8333, 0.1094], ["Si", 0.6667, 1.0, 0.1094], ["Si", 0.8333, 0.3333, 0.1094], ["Si", 0.0, 0.6667, 0.1094], ["Si", 0.0, 0.1667, 0.1094], ["C", 0.1667, 0.6667, 0.1231], ["C", 0.3333, 0.0, 0.1231], ["C", 0.1667, 0.1667, 0.1231], ["C", 0.3333, 0.5, 0.1231], ["C", 0.5, 0.8333, 0.1231], ["C", 0.5, 0.3333, 0.1231], ["C", 0.6667, 0.6667, 0.1231], ["C", 0.8333, 0.0, 0.1231], ["C", 0.6667, 0.1667, 0.1231], ["C", 0.8333, 0.5, 0.1231], ["C", 0.0, 0.8333, 0.1231], ["C", 0.0, 0.3333, 0.1231], ["Si", 0.1667, 0.6667, 0.1641], ["Si", 0.3333, 0.0, 0.1641], ["Si", 0.1667, 0.1667, 0.1641], ["Si", 0.3333, 0.5, 0.1641], ["Si", 0.5, 0.8333, 0.1641], ["Si", 0.5, 0.3333, 0.1641], ["Si", 0.6667, 0.6667, 0.1641], ["Si", 0.8333, 0.0, 0.1641], ["Si", 0.6667, 0.1667, 0.1641], ["Si", 0.8333, 0.5, 0.1641], ["Si", 0.0, 0.8333, 0.1641], ["Si", 0.0, 0.3333, 0.1641], ["C", 1.0, 0.5, 0.1777], ["C", 0.1667, 0.8333, 0.1777], ["C", 0.0, 0.0, 0.1777], ["C", 0.1667, 0.3333, 0.1777], ["C", 0.3333, 0.6667, 0.1777], ["C", 0.3333, 0.1667, 0.1777], ["C", 0.5, 0.5, 0.1777], ["C", 0.6667, 0.8333, 0.1777], ["C", 0.5, 1.0, 0.1777], ["C", 0.6667, 0.3333, 0.1777], ["C", 0.8333, 0.6667, 0.1777], ["C", 0.8333, 0.1667, 0.1777], ["Si", 1.0, 0.5, 0.2188], ["Si", 0.1667, 0.8333, 0.2188], ["Si", 0.0, 0.0, 0.2188], ["Si", 0.1667, 0.3333, 0.2188], ["Si", 0.3333, 0.6667, 0.2188], ["Si", 0.3333, 0.1667, 0.2188], ["Si", 0.5, 0.5, 0.2188], ["Si", 0.6667, 0.8333, 0.2188], ["Si", 0.5, 1.0, 0.2188], ["Si", 0.6667, 0.3333, 0.2188], ["Si", 0.8333, 0.6667, 0.2188], ["Si", 0.8333, 0.1667, 0.2188], ["C", 0.1667, 0.6667, 0.2325], ["C", 0.3333, 0.0, 0.2325], ["C", 0.1667, 0.1667, 0.2325], ["C", 0.3333, 0.5, 0.2325], ["C", 0.5, 0.8333, 0.2325], ["C", 0.5, 0.3333, 0.2325], ["C", 0.6667, 0.6667, 0.2325], ["C", 0.8333, 0.0, 0.2325], ["C", 0.6667, 0.1667, 0.2325], ["C", 0.8333, 0.5, 0.2325], ["C", 0.0, 0.8333, 0.2325], ["C", 0.0, 0.3333, 0.2325], ["H", 0.1667, 0.6667, 0.2558], ["H", 0.3333, 0.0, 0.2558], ["H", 0.1667, 0.1667, 0.2558], ["H", 0.3333, 0.5, 0.2558], ["H", 0.5, 0.8333, 0.2558], ["H", 0.5, 0.3333, 0.2558], ["H", 0.6667, 0.6667, 0.2558], ["H", 0.8333, 0.0, 0.2558], ["H", 0.6667, 0.1667, 0.2558], ["H", 0.8333, 0.5, 0.2558], ["H", 0.0, 0.8333, 0.2558], ["H", 0.0, 0.3333, 0.2558], ["O", 0.7148, 0.6838, 0.9126], ["O", 0.1923, 0.8412, 0.7323], ["O", 0.9951, 0.4582, 0.7959], ["Zr", 0.373, 0.0406, 0.7097], ["Al", 0.3734, 0.5964, 0.8493], ["Zr", 0.8098, 0.8604, 0.9376], ["O", 0.9915, 0.4859, 0.734], ["O", 0.4712, 0.9448, 0.8007], ["Zr", 0.484, 0.347, 0.66], ["O", 0.0263, 0.5312, 0.6319], ["O", 0.3245, 0.5672, 0.7346], ["O", 0.1891, 0.2107, 0.9054], ["Zr", 0.0098, 0.8604, 0.7203], ["Zr", 0.4657, 0.1437, 0.8872], ["O", 0.9731, 0.9912, 0.8534], ["O", 0.334, 0.6662, 0.9649], ["O", 0.9891, 0.1919, 0.6818], ["Zr", 0.0286, 0.9269, 0.8135], ["O", 0.559, 0.7042, 0.6824], ["O", 0.3204, 0.1629, 0.9644], ["O", 0.1156, 0.9681, 0.768], ["O", 0.1764, 0.638, 0.9118], ["O", 0.5227, 0.5122, 0.6318], ["O", 0.3809, 0.4397, 0.8526], ["Zr", 0.5062, 0.8265, 0.6621], ["O", 0.0754, 0.0839, 0.7195], ["O", 0.0682, 0.3542, 0.861], ["Al", 0.4011, 0.8354, 0.8727], ["Zr", 0.819, 0.4973, 0.7114], ["Zr", 0.2952, 0.9224, 0.7739], ["O", 0.6462, 0.3201, 0.6313], ["O", 0.0158, 0.0185, 0.6309], ["O", 0.1536, 0.8288, 0.8133], ["O", 0.1799, 0.9647, 0.6847], ["O", 0.1613, 0.3309, 0.9631], ["O", 0.8512, 0.1689, 0.9646], ["Zr", 0.0337, 0.4968, 0.8862], ["Zr", 0.4158, 0.585, 0.7718], ["Zr", 0.0348, 0.3762, 0.6605], ["O", 0.9892, 0.6812, 0.6907], ["O", 0.678, 0.3586, 0.9631], ["O", 0.9827, 0.9812, 0.9634], ["Zr", 0.5524, 0.1495, 0.8233], ["O", 0.724, 0.1981, 0.7978], ["Al", 0.9934, 0.3266, 0.9502], ["O", 0.979, 0.3132, 0.9124], ["O", 0.7118, 0.3537, 0.7459], ["O", 0.6762, 0.0146, 0.6838], ["O", 0.8196, 0.6704, 0.9629], ["O", 0.5853, 0.3722, 0.8157], ["O", 0.2419, 0.7041, 0.7725], ["O", 0.8554, 0.6651, 0.7389], ["Zr", 0.6598, 0.9752, 0.7866], ["O", 0.1592, 0.5557, 0.6835], ["O", 0.3321, 0.5944, 0.8119], ["O", 0.8335, 0.8838, 0.7392], ["Zr", 0.2962, 0.8002, 0.9417], ["O", 0.3073, 0.2879, 0.6813], ["O", 0.6637, 0.8251, 0.6317], ["O", 0.6612, 0.8347, 0.9648], ["O", 0.1437, 0.1502, 0.8073], ["O", 0.9615, 0.5578, 0.8467], ["Zr", 0.328, 0.3072, 0.9387], ["O", 0.6439, 0.2739, 0.8634], ["Zr", 0.1748, 0.1827, 0.7598], ["O", 0.048, 0.2683, 0.7577], ["Zr", 0.7015, 0.5044, 0.9322], ["Zr", 0.7463, 0.8533, 0.8613], ["O", 0.8524, 0.7916, 0.7948], ["O", 0.3326, 0.1843, 0.6317], ["O", 0.7265, 0.9464, 0.8252], ["O", 0.3691, 0.2041, 0.7381], ["Zr", 0.5351, 0.334, 0.7669], ["Zr", 0.6842, 0.1824, 0.6595], ["O", 0.7437, 0.6719, 0.8515], ["O", 0.4594, 0.0035, 0.7438], ["O", 0.3443, 0.8385, 0.6864], ["O", 0.2504, 0.669, 0.8572], ["Zr", 0.147, 0.6293, 0.8142], ["O", 0.4993, 0.006, 0.8567], ["O", 0.5001, 0.3212, 0.913], ["O", 0.8432, 0.3533, 0.6816], ["O", 0.5318, 0.0086, 0.6318], ["O", 0.157, 0.8248, 0.9649], ["O", 0.7701, 0.0975, 0.7485], ["O", 0.3995, 0.1417, 0.7936], ["O", 0.468, 0.9726, 0.9633], ["Zr", 0.8911, 0.3183, 0.7648], ["O", 0.5124, 0.7531, 0.868], ["O", 0.3364, 0.7012, 0.6325], ["O", 0.6004, 0.7768, 0.7708], ["O", 0.4946, 0.4822, 0.9617], ["O", 0.8284, 0.4964, 0.8978], ["Zr", 0.7584, 0.4967, 0.8545], ["O", 0.1695, 0.8493, 0.6285], ["Zr", 0.8494, 0.0413, 0.7133], ["Zr", 0.1935, 0.6422, 0.7265], ["Zr", 0.7316, 0.7107, 0.6627], ["O", 0.5928, 0.5452, 0.7616], ["O", 0.354, 0.1474, 0.8538], ["Zr", 0.1522, 0.7312, 0.6616], ["O", 0.5221, 0.1906, 0.6825], ["O", 0.8281, 0.9851, 0.8999], ["O", 0.3514, 0.3668, 0.7813], ["O", 0.3773, 0.927, 0.9033], ["O", 0.885, 0.8851, 0.6847], ["O", 0.0005, 0.4822, 0.9644], ["O", 0.8478, 0.2106, 0.6309], ["Al", 0.7509, 0.7264, 0.7622], ["Zr", 0.1258, 0.1116, 0.6677], ["O", 0.839, 0.6811, 0.6302], ["Zr", 0.0193, 0.177, 0.8836], ["Zr", 0.3457, 0.2879, 0.8249], ["O", 0.6724, 0.5108, 0.6835], ["O", 0.1572, 0.336, 0.632]]}, "structure_after_r2scan": {"lattice_angstrom": [[9.228, 5.328, 0.0], [-9.228, 5.328, 0.0], [0.0, 0.0, 46.025]], "sites_fractional": [["Si", 0.0043, 0.5057, 0.5955], ["Si", 0.1681, 0.8386, 0.5942], ["Si", 0.0032, 0.0033, 0.5957], ["Si", 0.1671, 0.3336, 0.5961], ["Si", 0.3335, 0.6722, 0.5965], ["Si", 0.3329, 0.1696, 0.5963], ["Si", 0.5052, 0.5044, 0.5963], ["Si", 0.6687, 0.8337, 0.5957], ["Si", 0.5051, 0.0016, 0.5959], ["Si", 0.6638, 0.333, 0.5957], ["Si", 0.8369, 0.6701, 0.5951], ["Si", 0.8372, 0.1744, 0.5953], ["C", 0.1685, 0.6707, 0.5815], ["C", 0.3382, 0.0046, 0.5827], ["C", 0.1683, 0.1693, 0.5817], ["C", 0.3354, 0.5037, 0.584], ["C", 0.502, 0.8345, 0.5822], ["C", 0.4999, 0.3358, 0.5821], ["C", 0.6694, 0.6691, 0.5817], ["C", 0.8347, 0.0038, 0.5831], ["C", 0.6684, 0.1691, 0.5819], ["C", 0.834, 0.5002, 0.5829], ["C", 0.0013, 0.8367, 0.5812], ["C", 0.0037, 0.3385, 0.5819], ["Si", 0.167, 0.667, 0.5407], ["Si", 0.3346, 0.0012, 0.5411], ["Si", 0.167, 0.1671, 0.5409], ["Si", 0.3337, 0.5006, 0.5416], ["Si", 0.5001, 0.8332, 0.541], ["Si", 0.4997, 0.3336, 0.541], ["Si", 0.6669, 0.6669, 0.5408], ["Si", 0.8334, 0.0005, 0.5412], ["Si", 0.6667, 0.1669, 0.5408], ["Si", 0.8333, 0.4996, 0.5411], ["Si", 1.0, 0.8339, 0.5406], ["Si", 0.0006, 0.3342, 0.5408], ["C", 0.1667, 0.5, 0.5272], ["C", 0.3333, 0.8333, 0.5272], ["C", 0.1667, 1.0, 0.5272], ["C", 0.3333, 0.3333, 0.5272], ["C", 0.5, 0.6667, 0.5272], ["C", 0.5, 0.1667, 0.5272], ["C", 0.6667, 0.5, 0.5272], ["C", 0.8333, 0.8333, 0.5272], ["C", 0.6667, 1.0, 0.5272], ["C", 0.8333, 0.3333, 0.5272], ["C", 0.0, 0.6667, 0.5272], ["C", 0.0, 0.1667, 0.5272], ["Si", 0.1667, 0.5, 0.486], ["Si", 0.3333, 0.8333, 0.486], ["Si", 0.1667, 1.0, 0.486], ["Si", 0.3333, 0.3333, 0.486], ["Si", 0.5, 0.6667, 0.486], ["Si", 0.5, 0.1667, 0.486], ["Si", 0.6667, 0.5, 0.486], ["Si", 0.8333, 0.8333, 0.486], ["Si", 0.6667, 1.0, 0.486], ["Si", 0.8333, 0.3333, 0.486], ["Si", 0.0, 0.6667, 0.486], ["Si", 0.0, 0.1667, 0.486], ["C", 0.1667, 0.6667, 0.4723], ["C", 0.3333, 0.0, 0.4723], ["C", 0.1667, 0.1667, 0.4723], ["C", 0.3333, 0.5, 0.4723], ["C", 0.5, 0.8333, 0.4723], ["C", 0.5, 0.3333, 0.4723], ["C", 0.6667, 0.6667, 0.4723], ["C", 0.8333, 0.0, 0.4723], ["C", 0.6667, 0.1667, 0.4723], ["C", 0.8333, 0.5, 0.4723], ["C", 0.0, 0.8333, 0.4723], ["C", 0.0, 0.3333, 0.4723], ["Si", 0.1667, 0.6667, 0.4313], ["Si", 0.3333, 0.0, 0.4313], ["Si", 0.1667, 0.1667, 0.4313], ["Si", 0.3333, 0.5, 0.4313], ["Si", 0.5, 0.8333, 0.4313], ["Si", 0.5, 0.3333, 0.4313], ["Si", 0.6667, 0.6667, 0.4313], ["Si", 0.8333, 0.0, 0.4313], ["Si", 0.6667, 0.1667, 0.4313], ["Si", 0.8333, 0.5, 0.4313], ["Si", 0.0, 0.8333, 0.4313], ["Si", 0.0, 0.3333, 0.4313], ["C", 1.0, 0.5, 0.4177], ["C", 0.1667, 0.8333, 0.4177], ["C", 0.0, 0.0, 0.4177], ["C", 0.1667, 0.3333, 0.4177], ["C", 0.3333, 0.6667, 0.4177], ["C", 0.3333, 0.1667, 0.4177], ["C", 0.5, 0.5, 0.4177], ["C", 0.6667, 0.8333, 0.4177], ["C", 0.5, 1.0, 0.4177], ["C", 0.6667, 0.3333, 0.4177], ["C", 0.8333, 0.6667, 0.4177], ["C", 0.8333, 0.1667, 0.4177], ["Si", 1.0, 0.5, 0.3766], ["Si", 0.1667, 0.8333, 0.3766], ["Si", 0.0, 0.0, 0.3766], ["Si", 0.1667, 0.3333, 0.3766], ["Si", 0.3333, 0.6667, 0.3766], ["Si", 0.3333, 0.1667, 0.3766], ["Si", 0.5, 0.5, 0.3766], ["Si", 0.6667, 0.8333, 0.3766], ["Si", 0.5, 1.0, 0.3766], ["Si", 0.6667, 0.3333, 0.3766], ["Si", 0.8333, 0.6667, 0.3766], ["Si", 0.8333, 0.1667, 0.3766], ["C", 0.1667, 0.6667, 0.3629], ["C", 0.3333, 0.0, 0.3629], ["C", 0.1667, 0.1667, 0.3629], ["C", 0.3333, 0.5, 0.3629], ["C", 0.5, 0.8333, 0.3629], ["C", 0.5, 0.3333, 0.3629], ["C", 0.6667, 0.6667, 0.3629], ["C", 0.8333, 0.0, 0.3629], ["C", 0.6667, 0.1667, 0.3629], ["C", 0.8333, 0.5, 0.3629], ["C", 0.0, 0.8333, 0.3629], ["C", 0.0, 0.3333, 0.3629], ["H", 0.1667, 0.6667, 0.3396], ["H", 0.3333, 0.0, 0.3396], ["H", 0.1667, 0.1667, 0.3396], ["H", 0.3333, 0.5, 0.3396], ["H", 0.5, 0.8333, 0.3396], ["H", 0.5, 0.3333, 0.3396], ["H", 0.6667, 0.6667, 0.3396], ["H", 0.8333, 0.0, 0.3396], ["H", 0.6667, 0.1667, 0.3396], ["H", 0.8333, 0.5, 0.3396], ["H", 0.0, 0.8333, 0.3396], ["H", 0.0, 0.3333, 0.3396], ["Si", 0.999, 0.4961, 0.9996], ["Si", 0.1614, 0.8288, 0.0006], ["Si", 0.9954, 0.9946, 0.9993], ["Si", 0.1645, 0.3297, 0.0006], ["Si", 0.3322, 0.663, 0.0005], ["Si", 0.3301, 0.1612, 0.0007], ["Si", 0.4982, 0.4949, 0.9984], ["Si", 0.6617, 0.8308, 0.0007], ["Si", 0.4935, 0.9935, 0.9985], ["Si", 0.6676, 0.3332, 0.9985], ["Si", 0.8304, 0.6643, 0.9992], ["Si", 0.831, 0.1613, 0.9998], ["C", 0.1647, 0.6632, 0.0137], ["C", 0.3297, 0.9962, 0.0136], ["C", 0.1632, 0.1626, 0.0131], ["C", 0.3327, 0.4958, 0.0129], ["C", 0.4972, 0.8308, 0.014], ["C", 0.4988, 0.3299, 0.0128], ["C", 0.6629, 0.6625, 0.0127], ["C", 0.8304, 0.9959, 0.0138], ["C", 0.6632, 0.1632, 0.0117], ["C", 0.8331, 0.4993, 0.0129], ["C", 0.996, 0.8297, 0.0134], ["C", 0.9986, 0.3297, 0.014], ["Si", 0.1661, 0.6659, 0.0546], ["Si", 0.3329, 0.9994, 0.0546], ["Si", 0.1655, 0.1656, 0.0545], ["Si", 0.3335, 0.4992, 0.0544], ["Si", 0.4996, 0.8333, 0.0547], ["Si", 0.5001, 0.3329, 0.0542], ["Si", 0.6656, 0.6654, 0.0542], ["Si", 0.8329, 0.9994, 0.0546], ["Si", 0.6656, 0.1659, 0.0538], ["Si", 0.8335, 0.5002, 0.0542], ["Si", 0.999, 0.8324, 0.0545], ["Si", 0.9999, 0.3327, 0.0547], ["C", 0.1667, 0.5, 0.0683], ["C", 0.3333, 0.8333, 0.0683], ["C", 0.1667, 1.0, 0.0683], ["C", 0.3333, 0.3333, 0.0683], ["C", 0.5, 0.6667, 0.0683], ["C", 0.5, 0.1667, 0.0683], ["C", 0.6667, 0.5, 0.0683], ["C", 0.8333, 0.8333, 0.0683], ["C", 0.6667, 1.0, 0.0683], ["C", 0.8333, 0.3333, 0.0683], ["C", 0.0, 0.6667, 0.0683], ["C", 0.0, 0.1667, 0.0683], ["Si", 0.1667, 0.5, 0.1094], ["Si", 0.3333, 0.8333, 0.1094], ["Si", 0.1667, 1.0, 0.1094], ["Si", 0.3333, 0.3333, 0.1094], ["Si", 0.5, 0.6667, 0.1094], ["Si", 0.5, 0.1667, 0.1094], ["Si", 0.6667, 0.5, 0.1094], ["Si", 0.8333, 0.8333, 0.1094], ["Si", 0.6667, 1.0, 0.1094], ["Si", 0.8333, 0.3333, 0.1094], ["Si", 0.0, 0.6667, 0.1094], ["Si", 0.0, 0.1667, 0.1094], ["C", 0.1667, 0.6667, 0.1231], ["C", 0.3333, 0.0, 0.1231], ["C", 0.1667, 0.1667, 0.1231], ["C", 0.3333, 0.5, 0.1231], ["C", 0.5, 0.8333, 0.1231], ["C", 0.5, 0.3333, 0.1231], ["C", 0.6667, 0.6667, 0.1231], ["C", 0.8333, 0.0, 0.1231], ["C", 0.6667, 0.1667, 0.1231], ["C", 0.8333, 0.5, 0.1231], ["C", 0.0, 0.8333, 0.1231], ["C", 0.0, 0.3333, 0.1231], ["Si", 0.1667, 0.6667, 0.1641], ["Si", 0.3333, 0.0, 0.1641], ["Si", 0.1667, 0.1667, 0.1641], ["Si", 0.3333, 0.5, 0.1641], ["Si", 0.5, 0.8333, 0.1641], ["Si", 0.5, 0.3333, 0.1641], ["Si", 0.6667, 0.6667, 0.1641], ["Si", 0.8333, 0.0, 0.1641], ["Si", 0.6667, 0.1667, 0.1641], ["Si", 0.8333, 0.5, 0.1641], ["Si", 0.0, 0.8333, 0.1641], ["Si", 0.0, 0.3333, 0.1641], ["C", 1.0, 0.5, 0.1777], ["C", 0.1667, 0.8333, 0.1777], ["C", 0.0, 0.0, 0.1777], ["C", 0.1667, 0.3333, 0.1777], ["C", 0.3333, 0.6667, 0.1777], ["C", 0.3333, 0.1667, 0.1777], ["C", 0.5, 0.5, 0.1777], ["C", 0.6667, 0.8333, 0.1777], ["C", 0.5, 1.0, 0.1777], ["C", 0.6667, 0.3333, 0.1777], ["C", 0.8333, 0.6667, 0.1777], ["C", 0.8333, 0.1667, 0.1777], ["Si", 1.0, 0.5, 0.2188], ["Si", 0.1667, 0.8333, 0.2188], ["Si", 0.0, 0.0, 0.2188], ["Si", 0.1667, 0.3333, 0.2188], ["Si", 0.3333, 0.6667, 0.2188], ["Si", 0.3333, 0.1667, 0.2188], ["Si", 0.5, 0.5, 0.2188], ["Si", 0.6667, 0.8333, 0.2188], ["Si", 0.5, 1.0, 0.2188], ["Si", 0.6667, 0.3333, 0.2188], ["Si", 0.8333, 0.6667, 0.2188], ["Si", 0.8333, 0.1667, 0.2188], ["C", 0.1667, 0.6667, 0.2325], ["C", 0.3333, 0.0, 0.2325], ["C", 0.1667, 0.1667, 0.2325], ["C", 0.3333, 0.5, 0.2325], ["C", 0.5, 0.8333, 0.2325], ["C", 0.5, 0.3333, 0.2325], ["C", 0.6667, 0.6667, 0.2325], ["C", 0.8333, 0.0, 0.2325], ["C", 0.6667, 0.1667, 0.2325], ["C", 0.8333, 0.5, 0.2325], ["C", 0.0, 0.8333, 0.2325], ["C", 0.0, 0.3333, 0.2325], ["H", 0.1667, 0.6667, 0.2558], ["H", 0.3333, 0.0, 0.2558], ["H", 0.1667, 0.1667, 0.2558], ["H", 0.3333, 0.5, 0.2558], ["H", 0.5, 0.8333, 0.2558], ["H", 0.5, 0.3333, 0.2558], ["H", 0.6667, 0.6667, 0.2558], ["H", 0.8333, 0.0, 0.2558], ["H", 0.6667, 0.1667, 0.2558], ["H", 0.8333, 0.5, 0.2558], ["H", 0.0, 0.8333, 0.2558], ["H", 0.0, 0.3333, 0.2558], ["O", 0.7189, 0.6825, 0.9118], ["O", 0.1929, 0.8313, 0.7329], ["O", 0.9796, 0.4536, 0.7961], ["Zr", 0.3727, 0.0246, 0.7096], ["Al", 0.3715, 0.5842, 0.8492], ["Zr", 0.8111, 0.8562, 0.9386], ["O", 0.9892, 0.469, 0.7338], ["O", 0.471, 0.9289, 0.8011], ["Zr", 0.4788, 0.3406, 0.6605], ["O", 0.0229, 0.5186, 0.6318], ["O", 0.3216, 0.5582, 0.7343], ["O", 0.1874, 0.2041, 0.9052], ["Zr", 0.008, 0.8507, 0.7215], ["Zr", 0.4727, 0.1369, 0.8879], ["O", 0.9696, 0.9734, 0.854], ["O", 0.3334, 0.6634, 0.9651], ["O", 0.9813, 0.1734, 0.6815], ["Zr", 0.023, 0.9098, 0.8141], ["O", 0.5606, 0.701, 0.6828], ["O", 0.3202, 0.1617, 0.9646], ["O", 0.1092, 0.9522, 0.7683], ["O", 0.1789, 0.6342, 0.9116], ["O", 0.5221, 0.5073, 0.6322], ["O", 0.3793, 0.4274, 0.853], ["Zr", 0.5026, 0.8176, 0.6616], ["O", 0.0565, 0.0719, 0.7226], ["O", 0.066, 0.3464, 0.8611], ["Al", 0.3995, 0.8234, 0.8732], ["Zr", 0.8189, 0.4856, 0.7116], ["Zr", 0.2945, 0.9087, 0.7742], ["O", 0.6417, 0.3134, 0.6315], ["O", 0.0119, 0.0084, 0.6308], ["O", 0.1522, 0.816, 0.8137], ["O", 0.1797, 0.9678, 0.6877], ["O", 0.1614, 0.3275, 0.9633], ["O", 0.8494, 0.1674, 0.9648], ["Zr", 0.0337, 0.4904, 0.8869], ["Zr", 0.409, 0.5678, 0.7716], ["Zr", 0.0282, 0.358, 0.6605], ["O", 0.9979, 0.6705, 0.6921], ["O", 0.6783, 0.3572, 0.9632], ["O", 0.983, 0.9802, 0.9637], ["Zr", 0.5513, 0.1335, 0.8238], ["O", 0.7231, 0.1811, 0.7983], ["Al", 0.9937, 0.3228, 0.9504], ["O", 0.9812, 0.3075, 0.9126], ["O", 0.7079, 0.3397, 0.7454], ["O", 0.6644, 0.0058, 0.684], ["O", 0.8186, 0.6683, 0.9628], ["O", 0.5834, 0.357, 0.8163], ["O", 0.2375, 0.6901, 0.7726], ["O", 0.8587, 0.6518, 0.7398], ["Zr", 0.6617, 0.9582, 0.7881], ["O", 0.1554, 0.5369, 0.6832], ["O", 0.3255, 0.5758, 0.8119], ["O", 0.815, 0.8548, 0.7373], ["Zr", 0.2978, 0.7982, 0.9423], ["O", 0.3013, 0.2847, 0.6812], ["O", 0.6611, 0.8186, 0.6318], ["O", 0.661, 0.8322, 0.9649], ["O", 0.145, 0.1337, 0.8086], ["O", 0.9644, 0.5515, 0.8476], ["Zr", 0.3272, 0.3038, 0.9387], ["O", 0.6493, 0.261, 0.8636], ["Zr", 0.1692, 0.1691, 0.7612], ["O", 0.0599, 0.2729, 0.7641], ["Zr", 0.7003, 0.4992, 0.9322], ["Zr", 0.7441, 0.8361, 0.8638], ["O", 0.8474, 0.7791, 0.7945], ["O", 0.3279, 0.1781, 0.6322], ["O", 0.7233, 0.9291, 0.8267], ["O", 0.3632, 0.1856, 0.7386], ["Zr", 0.5304, 0.3158, 0.7666], ["Zr", 0.6773, 0.1751, 0.6591], ["O", 0.7417, 0.657, 0.8517], ["O", 0.4596, 0.9914, 0.7442], ["O", 0.3359, 0.8225, 0.6861], ["O", 0.2508, 0.6582, 0.8571], ["Zr", 0.1425, 0.6159, 0.8144], ["O", 0.5015, 0.9937, 0.8572], ["O", 0.5013, 0.3156, 0.913], ["O", 0.8394, 0.3415, 0.6817], ["O", 0.5272, 0.0006, 0.6319], ["O", 0.1566, 0.8209, 0.9649], ["O", 0.7816, 0.0842, 0.7494], ["O", 0.3989, 0.1264, 0.7941], ["O", 0.4668, 0.9697, 0.9636], ["Zr", 0.8907, 0.3061, 0.7658], ["O", 0.5092, 0.7387, 0.8689], ["O", 0.3312, 0.6922, 0.6325], ["O", 0.5927, 0.758, 0.772], ["O", 0.4926, 0.4784, 0.9616], ["O", 0.8261, 0.4873, 0.8978], ["Zr", 0.7589, 0.4837, 0.854], ["O", 0.1661, 0.8414, 0.6295], ["Zr", 0.8357, 0.0172, 0.7123], ["Zr", 0.1889, 0.6302, 0.7256], ["Zr", 0.7293, 0.7011, 0.6623], ["O", 0.5885, 0.5281, 0.7613], ["O", 0.3601, 0.1391, 0.8545], ["Zr", 0.1456, 0.7076, 0.6599], ["O", 0.5168, 0.1838, 0.6827], ["O", 0.8281, 0.9784, 0.9003], ["O", 0.352, 0.3513, 0.7818], ["O", 0.3796, 0.9208, 0.9034], ["O", 0.8871, 0.873, 0.6843], ["O", 0.0004, 0.4785, 0.9644], ["O", 0.8427, 0.2016, 0.631], ["Al", 0.7454, 0.707, 0.7621], ["Zr", 0.1243, 0.1026, 0.6668], ["O", 0.8392, 0.6738, 0.6304], ["Zr", 0.0178, 0.1689, 0.8835], ["Zr", 0.3476, 0.2758, 0.8256], ["O", 0.6727, 0.5039, 0.6837], ["O", 0.1525, 0.3244, 0.6318]]}, "definitions": "The barrier for holes is the channel's valence edge less the insulator's, and that for electrons is the insulator's conduction edge less the channel's. By our own rule, the glass's valence edge passes over one filled level for every 20 anions, which in oxides usually puts it 0.2 to 0.7 eV under the highest, and with nitrogen can put it further. Its conduction edge passes over up to as many empty levels that are spread over fewer than ten atoms.", "run_times": ["r²SCAN and HSE06 on the channel's crystal (8 atoms): 8 s on 16 vCPUs (Intel Xeon).", "melt, quench and vibrations of the glass with PET-MAD, 6 runs (103 atoms): 2,084 to 2,220 s each on 4 vCPUs (AMD EPYC).", "r²SCAN relaxation of the glass in the DFT code, 6 runs (103 atoms): 127 to 911 s each on 16 vCPUs (AMD EPYC, Intel Xeon).", "levels of the glass in the DFT code, once with HSE06 and twice with dielectric-dependent PBE0, 6 runs (103 atoms): 203 to 425 s each on 16 vCPUs (AMD EPYC, Intel Xeon).", "melt and quench of the insulator on the channel with PET-MAD, 10 runs (283 atoms): 1,356 to 1,946 s each on 16 vCPUs (AMD EPYC).", "r²SCAN relaxation of the stack in the DFT code, 10 runs (379 atoms): 182 to 670 s each on 16 vCPUs (AMD EPYC, Intel Xeon)."]}